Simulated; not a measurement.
{"formula": "ZrPdPb", "space_group": "F-43m", "property": "refractive index and optical absorption", "method": {"name": "r²SCAN with spin–orbit coupling, by independent particles, with the shift that would give HSE06's gap without the coupling, and without excitons, local fields or phonons", "program": "dft", "known_error": "In our tests it missed 15 measured gaps of compounds of Tl, Pb or Bi by 0.4 eV on average, mostly too low, and eight refractive indices were 4% too high."}, "notes": ["Each transition is smeared by 0.1 eV, which limits how well an onset is placed.", "The onsets share the error of HSE06's gap. In our tests on nine compounds of Pd, Pt or Ir without moments, none an oxide, fluoride or chloride, HSE06 missed the measured gap by 0.3 eV on average, either way.", "The remaining notes are on the crystal's structure and ground state.", "Without spin–orbit coupling, the gap in r²SCAN of a compound of Pb, Bi or Po can be far wider than the real one, as it is in PbTe and Bi₂Te₃."], "caution": "Some of these results are doubtful; see the notes after them.", "structure": {"cell": {"a": 6.439}, "sites": [["Zr", "4a", 0, 0, 0], ["Pd", "4c", 0.25, 0.25, 0.25], ["Pb", "4b", 0.5, 0.5, 0.5]], "relaxed_in": "r²SCAN", "starting_structure": "a calculated one, made by putting other elements into a structure from the Materials Project or the Crystallography Open Database and relaxing it with the learned potential PET-OMat"}, "values": {"refractive_index_at_long_wavelengths": 4.45, "electronic_permittivity": 19.8, "refractive_index_at_589_nm": 5.19, "abbe_number": null, "onset_of_direct_absorption_at_1_per_μm_eV": 1.1, "onset_above_band_gap_eV": 0.61, "onset_of_direct_absorption_at_10_per_μm_eV": 1.47, "direct_absorption_at_589_nm_per_μm": 45, "efficiency_of_an_ideal_solar_cell_0.5_μm_thick_by_direct_absorption_percent": 8.9}, "ground_state": {"method": "r²SCAN", "program": "dft", "energy_above_hull_meV_per_atom": 0, "magnetic_order": "none"}, "notes_on_the_results": {"notes": ["Every transition is moved up by 0.17 eV, which without the coupling would make the least direct gap 1.39 eV, as in HSE06. The coupling narrows r²SCAN's least direct gap by 0.30 eV, to 0.92 eV, which the shift makes 1.09 eV. It narrows r²SCAN's band gap by 0.03 eV, and the same change turns the 0.52 eV in HSE06 into 0.49 eV.", "Up to 8 eV, the mean ε₂, smoothed by 0.1 eV, has peaks of 28 at 2.6 eV and 11 at 6.1 eV.", "Light of 589 nm lies above the direct gap, so the index there is the real part of a complex one, which we haven't tested and which can change fast with the wavelength. The index doesn't rise from 656 nm to 486, where it is 5.49 and 4.78, so it has no Abbe number.", "Sunlight (AM1.5G) offers 66.8 mA/cm² above the band gap of 0.49 eV, of which a film 500 nm thick on a mirror, with no reflection at its front, absorbs 43.4 by direct transitions. With only the radiative loss of a perfect absorber with that gap, a film's efficiency would be 8.9%. With so indirect a gap a real film also absorbs with a phonon's help, as silicon does, and could be far more efficient.", "Without the coupling, by the same functional and shift, absorption would reach 1 per μm at 1.39 eV, which is 0.87 eV above its band gap of 0.52 eV; at 589 nm the absorption would be 47 per μm and the index 5.12; a film's efficiency would be 7.4%."]}, "run_times": {"this_property": ["r²SCAN single point (3 atoms, 5×5×5 k-mesh): 4 s on 4 vCPUs (AMD EPYC).", "HSE06 single point (3 atoms, 6×6×6 k-mesh): 7 s on 16 vCPUs (AMD EPYC).", "r²SCAN+SOC single point with band energies (3 atoms, 6×6×6 k-mesh, with a search for the band edges over many further k-points): 8 s on 4 vCPUs (AMD EPYC).", "r²SCAN+SOC ground state and band symmetries (3 atoms, 6×6×6 k-mesh): 8 s on 16 vCPUs (AMD EPYC).", "r²SCAN+SOC single point with independent-particle optics (3 atoms, 432 k-points, 54,000-point k-mesh for the optics, 92 bands): 1.8 min on 16 vCPUs (Intel Xeon).", "r²SCAN single point with independent-particle optics (3 atoms, 432 k-points, 54,000-point k-mesh for the optics, 46 bands): 31 s on 16 vCPUs (Intel Xeon).", "r²SCAN single point with independent-particle optics (3 atoms, 8×8×8 k-mesh, 46 bands, k·p interpolation between the k-points): 18 s on 4 vCPUs (AMD EPYC).", "Together these used 42 vCPU-minutes."]}}